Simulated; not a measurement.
{"formula": "BaLa2O4", "space_group": "Pnma", "property": "vacancy", "of": {"defect": "O vacancy", "site": ["O", "4c", 0.3726, 0.25, 0.5163], "charge": 0}, "method": {"name": "r²SCAN supercell, relaxed in a fixed cell", "program": "dft", "known_error": "In 25 pure metals the vacancy's energy was 0.3 eV from the measured one on average and up to 1.1 eV off, and O's in twelve oxides 0.8 eV and up to 1.9; no alloy or metallic compound was checked, and of magnetic compounds only two oxides, whose O vacancies were 0.3 and 0.9 eV too high."}, "notes": ["It is in a supercell of 84 atoms that repeats every 10.7 Å.", "In the compound the chemical potential of O is at most its element's, and wherever it is lower, the vacancy costs less by as much.", "Only the neutral defect was calculated, though in a crystal with a gap a charged one may cost less.", "An element's sites are numbered in the order in which the structure lists them.", "The remaining notes are on the crystal's structure and ground state.", "The gap in r²SCAN is typically 20 to 30% too narrow, by our tests."], "caution": "The crystal's structure or ground state is in some doubt; see the notes after the results.", "values": {"formation_energy_with_its_atom_put_in_its_element_eV": 6.7, "the_same_with_no_atom_moved_eV": 6.89, "element_as": "O₂ molecules", "change_of_net_moment_muB": 0.0}, "structure": {"cell": {"a": 10.715, "b": 3.703, "c": 12.652}, "sites": [["Ba", "4c", 0.2508, 0.25, 0.1456], ["La", "4c", 0.0733, 0.25, 0.8851], ["La", "4c", 0.0844, 0.25, 0.3886], ["O", "4c", 0.0685, 0.25, 0.5777], ["O", "4c", 0.2853, 0.25, 0.8219], ["O", "4c", 0.3726, 0.25, 0.5163], ["O", "4c", 0.4913, 0.25, 0.2837]], "relaxed_in": "r²SCAN", "starting_structure": "a calculated one from the Materials Project"}, "ground_state": {"method": "r²SCAN", "program": "dft", "energy_above_hull_meV_per_atom": 0, "magnetic_order": "none"}, "notes_on_the_results": {"notes": ["Of the sites that DFT relaxed, the cheapest is O3.", "Relaxing moves the nearest atoms: 3 La by 0.08 Å outwards on average; 2 Ba by 0.09 Å outwards on average.", "The crystal's gap in r²SCAN is 3.59 eV, and the vacancy leaves 2.0 electrons in it, about 3.3 eV above the valence band.", "A learned potential (PET-OMat) gave DFT its first guesses, and found no other low minimum by pushing the atoms around this vacancy. Also relaxed: O1, 0.04 eV higher (its largest move is La's 0.11 Å and its highest filled level lies about 3.3 eV above the valence band); O2, 0.12 eV higher (its largest move is La's 0.09 Å and its highest filled level lies about 3.2 eV above the valence band); O4, 0.19 eV higher (its largest move is La's 0.08 Å and its highest filled level lies about 3.4 eV above the valence band).", "The remaining notes are on the crystal's structure and ground state.", "Learned potentials relaxed some other structures of this formula and put them higher, and DFT didn't calculate them, so one may still be lower."]}, "run_times": {"this_property": ["The learned potential PET-OMat, relaxations of a supercell with a vacancy (83 atoms, 4 defect positions): 47 s on 16 vCPUs (Intel Xeon).", "r²SCAN relaxation in a fixed cell, 5 runs (4 k-points): from 2.6 min (84 atoms, 4 steps) to 5.6 min (83 atoms, 7 steps) on 16 vCPUs (AMD EPYC), summing to 24 min.", "r²SCAN single point, 16 runs: from 17 s (28 atoms, 81 k-points) to 4.3 min (83 atoms, 4 k-points, spin-polarised) on 16 vCPUs, summing to 38 min.", "r²SCAN single point (28 atoms, 12 k-points): 23 s on 4 vCPUs (AMD EPYC).", "Together these used 17 vCPU-hours.", "Its runs, timed or not, include those on the perfect crystal, but not any shared ones behind its element's energy."]}}